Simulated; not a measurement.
{"formula": "Ba6Pd2Cu", "space_group": "C2/m", "property": "electric field gradients and quadrupole couplings", "method": {"name": "r²SCAN+rVV10", "program": "our DFT code", "known_error": "These runs use our DFT code's usual PAW data, as the ground state did."}, "notes": ["The gradients are for atoms at rest. Vzz is the tensor's principal value of largest size. A coupling is the size of eQVzz/h, for the isotope's tabulated quadrupole moment Q (Stone, IAEA, INDC(NDS)-0833, 2021). A site's number counts its element's sites in the structure's order.", "The gradients are those of the magnetic state, whose order, uneven filling of the orbitals or slight distortion can give a site a gradient or an asymmetry that the structure's symmetry forbids. Where it makes a site's atoms differ, the largest is given. An NQR line leaves out the hyperfine field of that order, which would split it."], "caution": "Some of these results are doubtful; see the notes after them.", "structure": {"cell": {"a": 19.697, "b": 4.612, "c": 9.033, "beta": 101.29}, "sites": [["Ba", "4i", 0.1661, 0, 0.095], ["Ba", "4i", 0.1698, 0, 0.5737], ["Ba", "4i", 0.4955, 0, 0.7522], ["Pd", "4i", 0.3337, 0, 0.6678], ["Cu", "2a", 0, 0, 0]], "relaxed_in": "r²SCAN+rVV10", "starting_structure": "a calculated one from the Alexandria database"}, "values": {"sites": {"Ba1": {"Vzz_1e21_V_per_m2": 2.95, "asymmetry": 0.45, "isotope": "137Ba", "quadrupole_coupling_size_MHz": 16.8, "highest_NQR_line_MHz": 8.7}, "Ba2": {"Vzz_1e21_V_per_m2": 2.35, "asymmetry": 0.09, "isotope": "137Ba", "quadrupole_coupling_size_MHz": 13.4, "highest_NQR_line_MHz": 6.71}, "Ba3": {"Vzz_1e21_V_per_m2": 2.43, "asymmetry": 0.66, "isotope": "137Ba", "quadrupole_coupling_size_MHz": 13.9, "highest_NQR_line_MHz": 7.43}, "Pd": {"Vzz_1e21_V_per_m2": -1.56, "asymmetry": 0.08, "isotope": "105Pd", "quadrupole_coupling_size_MHz": 25.0, "highest_NQR_line_MHz": 7.48}, "Cu": {"Vzz_1e21_V_per_m2": -0.75, "asymmetry": 0.64, "Vzz_axis": "at 75° to its shortest bond (to Ba)", "isotope": "63Cu", "quadrupole_coupling_size_MHz": 4.0, "highest_NQR_line_MHz": 2.13}}}, "ground_state": {"method": "r²SCAN+rVV10", "program": "our DFT code", "energy_above_hull_meV_per_atom": 40, "magnetic_order": "ferromagnetic", "kind_of_order_is_decided_in_this_method": false}, "notes_on_the_results": {"notes": ["The gradient at Pd is what is left of large parts that cancel. In our repeats of gradients over 0.3 × 10²¹ V/m² that passed our other checks, our DFT code's and VASP's sizes differed by over a quarter at 3 of 36 sites of Pd.", "At Ba1, Ba2, Ba3 and Pd, a coarser mesh of k-points may change the gradient by up to a quarter, or by 0.04 × 10²¹ V/m² where it is small.", "The remaining notes are on the crystal's structure and ground state.", "The magnetic order is undecided, since no order with opposed spins was tried. DFT often gives a metal weak moments that the real one lacks, so this one's may not be real."]}, "run_times": {"this_property": ["Our DFT code, r²SCAN+rVV10 single point with electric field gradients (9 atoms, 972 k-points, spin-polarised): 5.9 min on 16 vCPUs (Intel Xeon).", "Our DFT code, r²SCAN+rVV10 single point with electric field gradients on a coarser k-mesh as a check (9 atoms, 576 k-points, spin-polarised): 2.4 min on 16 vCPUs (Intel Xeon).", "Together these used 2.2 vCPU-hours."]}}